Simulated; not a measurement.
{"formula": "SrPaO2N", "space_group": "I4/mcm", "property": "refractive index and optical absorption", "method": {"name": "r²SCAN by independent particles, moved to HSE06's gap, without excitons, local fields, phonons or spin–orbit coupling", "program": "dft", "known_error": "In our tests on 54 crystals with direct gaps over 1.2 eV, it missed the refractive index measured below the gap by 3% on average, while Abbe numbers were about a quarter too high, and absorption near the edge was often only half the measured."}, "notes": ["If p, d or f levels of Pa form a band edge, spin–orbit coupling mixes them, which can brighten a weak or forbidden transition, though not one that parity forbids, and can shrink the spread between polarisations. r²SCAN misplaces the f levels of Pa, so the transitions from or to them are unreliable.", "The onsets share the error of HSE06's gap. In our three tests on gaps that end in an empty f level, HSE06 without spin–orbit coupling lay 0 to 1.1 eV above the measured optical gap.", "The remaining notes are on the crystal's structure and ground state.", "Few compounds of Pa have been made, so a missing competing phase is likelier than usual.", "Where empty 5f levels set the gap, that in r²SCAN can be far narrower than a hybrid functional's, and we haven't tested it against measurement.", "With spin–orbit coupling a gap in r²SCAN is usually too narrow, so it needn't be nearer the real one than the gap without."], "caution": "Some of these results are doubtful; see the notes after them.", "values": {"refractive_index_at_long_wavelengths": 2.15, "electronic_permittivity": 4.63, "refractive_index_at_589_nm": 2.21, "refractive_index_at_589_nm_by_polarisation": {"across c": 2.09, "along c": 2.43}, "birefringence_at_long_wavelengths": 0.307, "birefringence_at_589_nm": 0.34, "abbe_number": 29, "onset_of_direct_absorption_at_1_per_μm_eV": 4.42, "onset_above_band_gap_eV": 0.93, "onset_of_direct_absorption_at_10_per_μm_eV": 5.36, "direct_absorption_at_589_nm_per_μm": 0, "efficiency_of_an_ideal_solar_cell_0.5_μm_thick_by_direct_absorption_percent": 0.0}, "structure": {"cell": {"a": 6.062, "c": 8.697}, "sites": [["Sr", "4b", 0, 0.5, 0.25], ["Pa", "4c", 0, 0, 0], ["O", "8h", 0.1722, 0.6722, 0], ["N", "4a", 0, 0, 0.25]], "relaxed_in": "r²SCAN", "starting_structure": "a calculated one from the Alexandria database"}, "ground_state": {"method": "r²SCAN", "program": "dft", "energy_above_hull_meV_per_atom": 25, "magnetic_order": "none"}, "notes_on_the_results": {"notes": ["Every transition is moved up by 1.48 eV, which makes the least direct gap 3.62 eV, as in HSE06. The band gap in HSE06 is 3.49 eV, and without phonons nothing is absorbed between the two.", "The transition across r²SCAN's least direct gap, at Γ, is forbidden or nearly so: its Kane energy 2|p|²/m is under 0.01 eV. The first transition at that point whose mean Kane energy is 1 eV or more lies 1.87 eV higher.", "Direct absorption that is under 1 per μm, but can still matter in a thick piece, begins at the least direct gap of 3.62 eV.", "Some polarisation reaches 1 per μm at 4.41 eV, and at 4.59 eV all of them do, a spread of 0.17 eV. By axis, it is first reached at 4.41 eV across c and 4.59 eV along c.", "Up to 11 eV, the mean ε₂, smoothed by 0.1 eV, has peaks of 5.5 at 5.7 eV, 8.7 at 6.9 eV and 6.1 at 9.2 eV.", "Spin–orbit coupling, which is left out, narrows the least direct gap by 0.31 eV, and may move the onsets by as much."]}, "run_times": {"this_property": ["HSE06 single point with band energies (10 atoms, 75 k-points, bands at 6 k-points): 68 s on 16 vCPUs (Intel Xeon).", "r²SCAN single point with independent-particle optics (10 atoms, 5×5×5 k-mesh, 108 bands, k·p interpolation between the k-points): 78 s on 4 vCPUs (Intel Xeon).", "r²SCAN single point with independent-particle optics (10 atoms, 5×5×5 k-mesh, 1 k-point for the optics, 50 empty bands): 15 s on 4 vCPUs (Intel Xeon).", "Together these used 24 vCPU-minutes."]}}